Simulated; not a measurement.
{"formula": "Y2NiRh", "space_group": "P4/mmm", "property": "optical response and colour of a metal", "method": {"name": "r²SCAN", "program": "dft", "known_error": "In our tests on 21 metals, its reflectance near 633 nm missed the measured one by 4 percentage points in the median, but by 19 to 28 in copper, TiN and AuAl₂, and in an earlier test by 38 in VN."}, "notes": ["The spectrum is that of independent particles, without local fields or spin–orbit coupling. The free electrons' damping isn't calculated, but taken as 0.1 eV. The transitions between bands are smeared by 0.1 eV, and their lifetimes, which would smooth peaks and dips, are left out.", "A reflectance is a flat surface's at normal incidence, and the colour is that of its mirror reflection in daylight. They and ε are means over polarisations. The film is free-standing and has that mean ε, and the sunlight is AM1.5G. The sphere is far smaller than the wavelength, and a value for a range is a mean over photon energy.", "The lowest plasmon is taken as the first energy at which ε₁ rises through zero with an ε₂ under 2, or under 5 if that zero is sharp. The strongest peak of energy loss can lie far higher. Over 8 eV ε₁ often grazes zero, so the plasmon can be many eV wide, and another zero could have counted. Its energy hasn't been tested against measurement."], "structure": {"cell": {"a": 4.807, "c": 3.393}, "sites": [["Y", "2e", 0, 0.5, 0.5], ["Ni", "1a", 0, 0, 0], ["Rh", "1c", 0.5, 0.5, 0]], "relaxed_in": "r²SCAN", "starting_structure": "a calculated one from the Alexandria database"}, "values": {"unscreened_plasma_energy_of_free_electrons_eV": 5.38, "least_unscreened_plasma_energy_over_polarisations_eV": 4.96, "polarisation_of_plasmon_and_onset": "across c", "lowest_plasmon_eV": 10.72, "interband_onset_eV": null, "reflectance_percent": {"450 nm": 40, "550 nm": 40, "633 nm": 53, "650 nm": 55}, "permittivity_at_633_nm": {"ε1": -4.3, "ε2": 9.6}, "interband_ε2": {"0.5 eV": 41, "0.75 eV": 34, "1 eV": 25, "1.25 eV": 20, "1.5 eV": 15, "2 eV": 8.8, "3 eV": 10, "5 eV": 9.3}, "plasmonic_quality_−ε1/ε2_at_633_nm": 0.45, "colour_CIELAB": {"L*": 71, "a*": 9, "b*": 3, "C*": 9}, "sunlight_absorbed_by_an_opaque_piece_percent": 41, "daylight_through_a_10_nm_film_percent": 43, "width_of_hyperbolic_range_eV": 0.0, "absorption_of_a_small_sphere_in_water_um2_per_um3": {"400 to 700 nm": 22, "700 to 1350 nm": 6.6}, "mean_interband_ε2_from_800_to_2500_nm": 26}, "ground_state": {"method": "r²SCAN", "program": "dft", "energy_above_hull_meV_per_atom": 38, "magnetic_order": "none"}, "notes_on_the_results": {"notes": ["The free electrons' plasma energy is 5.38 eV (5.6 across c and 5.0 along c). The plasmon is given for light polarised across c, where the crystal conducts best. That polarisation's ε₁ first rises through zero at 2.25 eV, but with an ε₂ of 8.7 that is too damped to count as a plasmon. The lowest zero that is sharp, or has little loss, is the plasmon at 10.72 eV.", "Up to 8 eV, the mean ε₂ of the transitions between bands has a local peak of 10 at 3.2 eV. For light polarised across c, the ε₂ of the transitions between bands is already over 1 at 0.3 eV, the lowest energy that is looked at, so no onset is given. A clear window, in which it stays under 1 just above the plasmon, is looked for only where the plasmon lies under 5 eV.", "Between 0.5 and 5 eV, a small sphere of it in water absorbs with its most prominent peak at 2.12 eV, where its cross-section for each volume is 26 μm² per μm³ and ε is −1.7 + 8.4i. By 5 eV that cross-section has risen further, to 49. The sphere's plasmon needs ε₁ near −3.5 and a small ε₂.", "From 4.26 eV to 4.54 eV, ε₁ is negative for one polarisation and positive for another, and that is the widest of several such stretches. But to count as hyperbolic it has to be larger in size than ε₂ in both, and no such range is 0.05 eV wide. Within that stretch it comes nearest at 4.40 eV, where ε is 1.1 + 8.9i across c and −0.68 + 8.8i along c.", "The remaining notes are on the crystal's structure and ground state.", "Another structure of this formula, one from Alexandria in space group P2_1/m, lies 28 meV per atom below the crystal."]}, "run_times": {"this_property": ["r²SCAN single point with independent-particle optics (4 atoms, 784 k-points, 392-point k-mesh for the optics, 75 bands, k·p interpolation between the k-points): 75 s on 4 vCPUs (Intel Xeon)."]}}